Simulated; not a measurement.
{"formula": "C9H13NO3", "space_group": "P-1", "property": "electric field gradients and quadrupole couplings", "method": {"name": "r²SCAN+rVV10", "program": "dft", "known_error": "In our tests on 74 crystals, 83 quadrupole couplings of various elements lay typically 10% from the measured ones, and within 25% four times in five, though small ones can be far off."}, "notes": ["The gradients are for atoms at rest. Vzz is the tensor's principal value of largest size. A coupling is the size of eQVzz/h, for the isotope's tabulated quadrupole moment Q (Stone, IAEA, INDC(NDS)-0833, 2021). A site's number counts its element's sites in the structure's order.", "Our tests had no ²H, and no ¹⁴N in a molecule. Where water or a CH₃, NH₃ or NH₄ group turns, a measured coupling is an average, and can be far smaller.", "The remaining notes are on the crystal's structure and ground state.", "In a crystal of molecules, the gap in r²SCAN+rVV10 was typically 35 to 45% narrower than by G₀W₀ in our tests."], "caution": "Some of these results are doubtful; see the notes after them.", "values": {"sites": {"C1": {"Vzz_1e21_V_per_m2": 3.39, "asymmetry": 0.49}, "C2": {"Vzz_1e21_V_per_m2": 1.05, "asymmetry": 0.71}, "C3": {"Vzz_1e21_V_per_m2": -1.01, "asymmetry": 0.16}, "C4": {"Vzz_1e21_V_per_m2": 3.07, "asymmetry": 0.25}, "C5": {"Vzz_1e21_V_per_m2": 3.15, "asymmetry": 0.19}, "C6": {"Vzz_1e21_V_per_m2": 0.76, "asymmetry": 0.69}, "C7": {"Vzz_1e21_V_per_m2": 0.68, "asymmetry": 0.51}, "C8": {"Vzz_1e21_V_per_m2": 1.03, "asymmetry": 0.86}, "C9": {"Vzz_1e21_V_per_m2": 3.89, "asymmetry": 0.87}, "H1": {"Vzz_1e21_V_per_m2": 2.78, "asymmetry": 0.02, "isotope": "2H", "quadrupole_coupling_size_MHz": 0.192, "highest_NQR_line_MHz": 0.145}, "H2": {"Vzz_1e21_V_per_m2": 2.64, "asymmetry": 0.04, "isotope": "2H", "quadrupole_coupling_size_MHz": 0.182, "highest_NQR_line_MHz": 0.138}, "H3": {"Vzz_1e21_V_per_m2": 2.73, "asymmetry": 0.01, "isotope": "2H", "quadrupole_coupling_size_MHz": 0.189, "highest_NQR_line_MHz": 0.142}, "H4": {"Vzz_1e21_V_per_m2": 2.62, "asymmetry": 0.01, "isotope": "2H", "quadrupole_coupling_size_MHz": 0.181, "highest_NQR_line_MHz": 0.136}, "H5": {"Vzz_1e21_V_per_m2": 2.62, "asymmetry": 0.03, "isotope": "2H", "quadrupole_coupling_size_MHz": 0.181, "highest_NQR_line_MHz": 0.137}, "H6": {"Vzz_1e21_V_per_m2": 2.73, "asymmetry": 0.04, "isotope": "2H", "quadrupole_coupling_size_MHz": 0.189, "highest_NQR_line_MHz": 0.143}, "H7": {"Vzz_1e21_V_per_m2": 2.72, "asymmetry": 0.04, "isotope": "2H", "quadrupole_coupling_size_MHz": 0.188, "highest_NQR_line_MHz": 0.143}, "H8": {"Vzz_1e21_V_per_m2": 2.74, "asymmetry": 0.02, "isotope": "2H", "quadrupole_coupling_size_MHz": 0.189, "highest_NQR_line_MHz": 0.143}, "H9": {"Vzz_1e21_V_per_m2": 2.72, "asymmetry": 0.04, "isotope": "2H", "quadrupole_coupling_size_MHz": 0.188, "highest_NQR_line_MHz": 0.143}, "H10": {"Vzz_1e21_V_per_m2": 2.76, "asymmetry": 0.02, "isotope": "2H", "quadrupole_coupling_size_MHz": 0.191, "highest_NQR_line_MHz": 0.144}, "H11": {"Vzz_1e21_V_per_m2": 2.28, "asymmetry": 0.14, "isotope": "2H", "quadrupole_coupling_size_MHz": 0.158, "highest_NQR_line_MHz": 0.124}, "H12": {"Vzz_1e21_V_per_m2": 2.76, "asymmetry": 0.03, "isotope": "2H", "quadrupole_coupling_size_MHz": 0.191, "highest_NQR_line_MHz": 0.144}, "H13": {"Vzz_1e21_V_per_m2": 2.85, "asymmetry": 0.01, "isotope": "2H", "quadrupole_coupling_size_MHz": 0.197, "highest_NQR_line_MHz": 0.148}, "O1": {"Vzz_1e21_V_per_m2": -12.1, "asymmetry": 0.75, "isotope": "17O", "quadrupole_coupling_size_MHz": 7.46, "highest_NQR_line_MHz": 2.06}, "O2": {"Vzz_1e21_V_per_m2": -15.1, "asymmetry": 0.03, "isotope": "17O", "quadrupole_coupling_size_MHz": 9.36, "highest_NQR_line_MHz": 2.81}, "O3": {"Vzz_1e21_V_per_m2": 12.3, "asymmetry": 0.33, "isotope": "17O", "quadrupole_coupling_size_MHz": 7.59, "highest_NQR_line_MHz": 2.23}, "N": {"Vzz_1e21_V_per_m2": -7.24, "asymmetry": 0.16, "Vzz_axis": "at 85° to its shortest bond (to C)", "isotope": "14N", "quadrupole_coupling_size_MHz": 3.58, "highest_NQR_line_MHz": 2.83}}}, "structure": {"cell": {"a": 6.986, "b": 7.34, "c": 8.619, "alpha": 80.93, "beta": 77.67, "gamma": 69.2}, "sites": [["C", "2i", 0.0416, 0.0589, 0.3003], ["C", "2i", 0.0934, 0.3322, 0.8095], ["C", "2i", 0.1449, 0.6017, 0.1761], ["C", "2i", 0.1811, 0.7995, 0.134], ["C", "2i", 0.1776, 0.1376, 0.7313], ["C", "2i", 0.218, 0.4933, 0.33], ["C", "2i", 0.2691, 0.0362, 0.2454], ["C", "2i", 0.3655, 0.8365, 0.1761], ["C", "2i", 0.4472, 0.3791, 0.3071], ["H", "2i", 0.1326, 0.3058, 0.9292], ["H", "2i", 0.1357, 0.3889, 0.3786], ["H", "2i", 0.1601, 0.441, 0.7428], ["H", "2i", 0.1712, 0.8431, 0.0077], ["H", "2i", 0.1814, 0.5915, 0.4236], ["H", "2i", 0.2236, 0.5098, 0.078], ["H", "2i", 0.2238, 0.1571, 0.6021], ["H", "2i", 0.2817, 0.1582, 0.1571], ["H", "2i", 0.3097, 0.0307, 0.7803], ["H", "2i", 0.3368, 0.0452, 0.3458], ["H", "2i", 0.3293, 0.7639, 0.5815], ["H", "2i", 0.4347, 0.7262, 0.267], ["H", "2i", 0.4865, 0.8323, 0.0721], ["O", "2i", 0.0839, 0.8212, 0.6077], ["O", "2i", 0.4392, 0.6397, 0.822], ["O", "2i", 0.4862, 0.7045, 0.5568], ["N", "2i", -0.001, 0.0706, 0.7677]], "relaxed_in": "r²SCAN+rVV10", "starting_structure": "a measured one from the Crystallography Open Database"}, "ground_state": {"method": "r²SCAN+rVV10", "program": "dft", "energy_above_hull_meV_per_atom": 120, "magnetic_order": "none"}, "notes_on_the_results": {"notes": ["By Löwdin's projections, N's p orbital along the axis of Vzz holds 1.55 electrons, and the two across it 1.18 each on average. These counts move charge from anions to cations, so they compare only between sites with like neighbours, and to about 0.03 electron. In our tests such counts followed large changes of a gradient, but not always those of about 10%.", "Where the asymmetry is near 1, Vzz's sign and axis say little.", "The remaining notes are on the crystal's structure and ground state.", "Its volume ends 8% smaller than in the measured structure from which it began. The calculation leaves out thermal and zero-point expansion."]}, "run_times": {"this_property": ["r²SCAN+rVV10 single point with electric field gradients (52 atoms, 100 k-points): 21 s on 16 vCPUs (Intel Xeon).", "r²SCAN+rVV10 single point (52 atoms, 100 k-points): 28 s on 16 vCPUs (Intel Xeon).", "Together these used 13 vCPU-minutes."]}}